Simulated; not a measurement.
{"formula": "C3H7CoNO7", "space_group": "P2_12_12_1", "property": "effective masses", "method": {"name": "r²SCAN+U+rVV10 without spin–orbit coupling or phonons, as the bare bands' conductivity masses, averaged over each edge's carriers at 300 K", "program": "The DFT code and BoltzTraP2 26.3.1"}, "notes": ["A carrier's mass is the harmonic mean over directions.", "The distance to the next band is the least at one k-point, among the states within 0.1 eV of the edge.", "The moments are held in their order, which a real crystal may have lost at 300 K. Another order, even of nearly the same energy, can halve or double a heavy mass.", "Values are capped at 50 mₑ. A heavier mass is only rough, and the interpolation's noise can make it far too light.", "These masses can depend strongly on the U, and with the same U two codes differed by a quarter in one of our tests. Real carriers in such a crystal may hop as small polarons, which are left out.", "Coordinates of k are in the reciprocal axes of the conventional cell.", "The remaining notes are on the crystal's structure and ground state.", "In our tests on oxides, the gap in r²SCAN with a U missed measured ones by 0.5 eV on average, and was about as often too wide as too narrow.", "r²SCAN+U+rVV10 can choose the wrong magnetic order, or give one to a crystal that really has none."], "caution": "Some of these results are doubtful; see the notes after them.", "values": {"electron_mass_mₑ": "over 50", "electron_masses_by_direction_mₑ": {"along c": "over 50", "along a": "over 50", "along b": "over 50"}, "electron_density_of_states_mass_mₑ": 15, "effective_density_of_conduction_states_at_300_K_per_cm3": 1.5e+21, "conduction_bottom_at": "zone-boundary point k = (0, 0.5, 0)", "distance_to_the_next_conduction_band_of_its_spin_eV": 0.0, "hole_mass_mₑ": 22, "hole_masses_by_direction_mₑ": {"along a": 14, "along b": 21, "along c": "over 50"}, "hole_density_of_states_mass_mₑ": 13, "effective_density_of_valence_states_at_300_K_per_cm3": 1.2e+21, "valence_top_at": "zone-boundary point k = (0, 0.5, 0)", "distance_to_the_next_valence_band_of_its_spin_eV": 0.0}, "structure": {"cell": {"a": 7.638, "b": 7.727, "c": 12.762}, "sites": [["N", "4a", -0.0008, 0.134, 0.2683], ["H", "4a", 0.0471, 0.659, 0.719], ["H", "4a", 0.0587, 0.1029, 0.3391], ["H", "4a", 0.092, 0.7313, 0.2193], ["H", "4a", 0.0933, 0.1737, 0.2137], ["H", "4a", 0.0935, 0.8091, 0.0402], ["H", "4a", 0.205, 0.5281, 0.2909], ["H", "4a", 0.2317, 0.7109, 0.4664], ["Co", "4a", 0.0606, 0.9931, 0.5864], ["C", "4a", 0.078, 0.2227, 0.7636], ["C", "4a", 0.1848, 0.2777, 0.0363], ["C", "4a", 0.1815, 0.7856, 0.973], ["O", "4a", 0.043, 0.3578, 0.0401], ["O", "4a", 0.0848, 0.4867, 0.2735], ["O", "4a", 0.1054, 0.3683, 0.8054], ["O", "4a", 0.1443, 0.6681, 0.9096], ["O", "4a", 0.1857, 0.1184, 0.4643], ["O", "4a", 0.1851, 0.1483, 0.7039], ["O", "4a", 0.2398, 0.182, 0.1098]], "relaxed_in": "r²SCAN+U+rVV10 (U = 2.3 eV on Co)", "starting_structure": "a measured one from the Crystallography Open Database"}, "ground_state": {"method": "r²SCAN+U+rVV10", "program": "dft", "energy_above_hull_meV_per_atom": 222, "magnetic_order": "antiferromagnetic"}, "notes_on_the_results": {"notes": ["Electrons, whose edge lies at the zone-boundary point k = (0, 0.5, 0): 52 mₑ along c, 59 along a and 130 along b, with a harmonic mean of 69. Their density-of-states mass, with all bands and valleys, is 15.0 mₑ. At the edge's own wavevector, the next band of its spin lies 0.04 eV higher. Among the states within 0.1 eV of the edge, that vertical distance falls to zero.", "Holes, whose edge lies at the zone-boundary point k = (0, 0.5, 0): 13.8 mₑ along a, 21.0 along b and 58 along c, with a harmonic mean of 21.8. Their density-of-states mass, with all bands and valleys, is 12.9 mₑ. At the edge's own wavevector, the next band of its spin lies 0.02 eV lower. Among the states within 0.1 eV of the edge, that vertical distance falls to zero."], "on_the_method": {"known_error": "We have no test on magnets or on bands as narrow as its electrons' and holes', whose masses depend strongly on the functional and the U, and whose real carriers often hop as small polarons."}}, "run_times": {"this_property": ["r²SCAN+U+rVV10 single point with band energies, 4 runs (76 atoms, 75 k-points, spin-polarised): from 2.2 min (bands at 30 k-points) to 16 min (bands at 320 k-points) on 16 vCPUs, summing to 29 min.", "BoltzTraP2, band interpolation and Boltzmann transport (76 atoms, 20 bands, 128 irreducible k-points): 5 s on 4 vCPUs (AMD EPYC).", "Together these used 7.8 vCPU-hours."]}}